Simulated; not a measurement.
{"formula": "Tl2TcBr2F4", "space_group": "C2/m", "property": "effective masses", "method": {"name": "r²SCAN+rVV10 without spin–orbit coupling or phonons, as the bare bands' conductivity masses, averaged over each edge's carriers at 300 K", "program": "The DFT code and BoltzTraP2 26.3.1"}, "notes": ["The layers lie in the bc plane.", "A carrier's mass is the harmonic mean over directions.", "The distance to the next band is the least at one k-point, among the states within 0.1 eV of the edge.", "Spin–orbit coupling on its heavy atoms can change the masses markedly.", "The moments are held in their order, which a real crystal may have lost at 300 K. Another order, even of nearly the same energy, can halve or double a heavy mass.", "The remaining notes are on the crystal's structure and ground state.", "Without a U, the gap in r²SCAN+rVV10 of a compound with moments on an open d shell can be several times too narrow.", "r²SCAN+rVV10 can choose the wrong magnetic order, or give one to a crystal that really has none."], "caution": "Some of these results are doubtful; see the notes after them.", "structure": {"cell": {"a": 11.859, "b": 6.354, "c": 5.029, "beta": 92.55}, "sites": [["Tl", "4i", 0.373, 0, 0.3052], ["Tc", "2a", 0, 0, 0], ["Br", "4i", 0.1892, 0, 0.7882], ["F", "8j", 0.0551, 0.2252, 0.2326]], "relaxed_in": "r²SCAN+rVV10", "starting_structure": "a calculated one from the Alexandria database"}, "values": {"electron_mass_mₑ": 3.8, "electron_masses_by_direction_mₑ": {"at 3° from [10−1]": 2.1, "at 26° from the normal to the ab plane": 6.4, "along b": 6.8}, "electron_mass_within_layers_mₑ": 5.3, "electron_density_of_states_mass_mₑ": 2.6, "effective_density_of_conduction_states_at_300_K_per_cm3": 1.1e+20, "distance_to_the_next_conduction_band_of_its_spin_eV": 0.02, "hole_mass_mₑ": 3.9, "hole_masses_by_direction_mₑ": {"along b": 1.6, "at 19° from [10−1]": 9.7, "at 25° from [101]": 25}, "hole_mass_within_layers_mₑ": 2.9, "hole_density_of_states_mass_mₑ": 8.9, "effective_density_of_valence_states_at_300_K_per_cm3": 6.7e+20, "distance_to_the_next_valence_band_of_its_spin_eV": 0.0}, "ground_state": {"method": "r²SCAN+rVV10", "program": "dft", "energy_above_hull_meV_per_atom": 46, "magnetic_order": "antiferromagnetic"}, "notes_on_the_results": {"notes": ["The magnetic cell is twice as large as the crystal's primitive cell. That folds the bands, so the next band can be the same one, brought from another wavevector."], "on_the_method": {"known_error": "We have no test on magnets or on bands as narrow as its electrons' and holes', whose masses depend strongly on the functional, and whose real carriers often hop as small polarons."}}, "run_times": {"this_property": ["r²SCAN+rVV10 single point with band energies, 7 runs (18 atoms, 128 k-points, spin-polarised): from 8 s (bands at 1 k-point) to 2.5 min (bands at 320 k-points) on 16 vCPUs, summing to 7.2 min.", "BoltzTraP2, band interpolation and Boltzmann transport (18 atoms, 14 bands, 651 irreducible k-points): 40 s on 4 vCPUs (AMD EPYC).", "Together these used 2.0 vCPU-hours."]}}